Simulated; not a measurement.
{"formula": "Cs2RuTe3O12", "space_group": "R-3m", "property": "relaxed structure and formation energy", "method": {"name": "r²SCAN", "program": "our DFT code", "known_error": "On oxides and halides in our tests, it missed measured formation enthalpies by 0.07 eV per atom and volumes by 1% on average. Its competing phases and elements may have used any of our builds. Put on one zero, their energies agreed within 0.13 meV per atom in nine of ten, but about one magnetic run in fifty ended in another state."}, "notes": ["A learned potential took the relaxation's first steps, and DFT finished it. No distortion of lower symmetry was looked for, except any that an order of spins or orbitals brings, so the crystal may be unstable against one.", "The values with spin–orbit coupling rest on a further run, with no atom moved and the spins started along c. All the others leave it out. In our tests on six compounds, our DFT code and VASP differed by 0.01 eV per atom on average in the coupling's effect on the formation energy.", "The hull is built from a list of measured and predicted phases of these elements, in the same method. Most of those were relaxed by a learned potential and then loosely by DFT, which in a few left the potential's cell as it was.", "In our tests the cohesive energies of 22 transition metals missed by 0.4 eV per atom on average, and a compound carries its elements' errors in proportion.", "A label such as O1 counts that element's sites, in the structure's order.", "The formation energy is relative to bcc Cs, hcp Ru, trigonal Te and O₂ molecules.", "Our list of phases has no other structure of this formula, so none was compared.", "Its gap is called direct or indirect in the zone of the magnetic cell, which is twice as large as the crystal's primitive cell and folds its bands.", "The magnetic orders were compared without spin–orbit coupling, which is strong on Ru, and can change which is lowest.", "r²SCAN can choose the wrong magnetic order, or give one to a crystal that really has none."], "caution": "Some of these results are doubtful; see the notes after them.", "values": {"formation_energy_eV_per_atom": -1.334, "energy_above_hull_meV_per_atom": 0, "cohesive_energy_eV_per_atom": 4.03, "band_gap_eV": 0.8, "gap_is_direct": false, "least_direct_gap_eV": 0.82, "density_g_per_cm3": 5.91, "volume_Å3_per_atom": 14.71, "magnetic_order": "antiferromagnetic", "kind_of_order_is_decided_in_this_method": true, "net_moment_μB_per_formula_unit": 0.0, "formation_energy_with_spin_orbit_eV_per_atom": -1.322, "band_gap_with_spin_orbit_eV": 0.78, "dimensions_of_bonding": 3, "is_polar": false, "nearest_neighbours_Å": {"Te–O": 1.9, "Ru–O": 1.98, "Cs–O": 3.07}, "neighbours": {"Cs": "18 O (6 at 3.07 to 3.12 and 12 at 3.60 to 3.67 Å)", "Ru": "6 O at 1.98 Å [RuO₆ octahedron, angles 85 to 95°]", "Te": "6 O (2 at 1.90 and 4 at 1.95 Å) [TeO₆ octahedron, angles 87 to 93°]", "O1": "2 Te at 1.95 Å (137° apart) and 3 Cs (1 at 3.12, 1 at 3.60 and 1 at 3.64 Å)", "O2": "1 Te at 1.90 Å, 1 Ru at 1.98 Å (Te–O–Ru 135°) and 1 Cs at 3.07 Å"}, "lowest_mixture_of_other_formulas": [{"formula": "CsTe2O6", "space_group": "R-3m", "share_of_atoms": 0.5, "formation_energy_eV_per_atom": -1.29, "structure_is_from": "the Materials Project"}, {"formula": "CsRuTeO6", "space_group": "Imma", "share_of_atoms": 0.5, "formation_energy_eV_per_atom": -1.318, "structure_is_by_analogy": true}], "energy_above_that_mixture_meV_per_atom": -30}, "structure": {"cell": {"a": 7.27, "c": 17.356}, "sites": [["Cs", "6c", 0, 0, 0.3743], ["Ru", "3a", 0, 0, 0], ["Te", "9d", 0.5, 0, 0.5], ["O", "18h", 0.1296, 0.8704, 0.1897], ["O", "18h", 0.1333, 0.8667, 0.9399]], "relaxed_in": "r²SCAN", "before_relaxation": {"source": "a guess, made by putting other elements into another crystal's structure, and relaxing or resizing it with learned potentials", "space_group": "R-3m", "cell": {"a": 7.297, "c": 17.509}, "sites": [["Cs", "6c", 0, 0, 0.374], ["Ru", "3a", 0, 0, 0], ["Te", "9d", 0.5, 0, 0.5], ["O", "18h", 0.1297, 0.8703, 0.1914], ["O", "18h", 0.1308, 0.8692, 0.94]]}}, "notes_on_the_results": {"notes": ["Through its 6 O, Ru shares corners with 6 Te. Through its 6 O, Te shares corners with 2 Ru and 4 Te (Te–O–Te 137°). That count leaves out Cs.", "The relaxed crystal is itself among the listed phases, one built by analogy with a form of Cs₂TiTe₃O₁₂.", "Without a U, the gap in r²SCAN of a compound with moments on an open d shell can be several times too narrow."]}, "run_times": {"relaxation_and_ground_state": ["The learned potential PET-MAD, first guess at the structure, which DFT may not use (18 atoms): 15 s on 4 vCPUs (AMD EPYC).", "Our DFT code, r²SCAN single point, 3 runs (18 atoms): from 12 s (4×4×4 k-mesh, light settings) to 27 s (50 k-points, spin-polarised) on 4 vCPUs (Intel Xeon), summing to 58 s.", "Our DFT code, r²SCAN single point, 7 runs (spin-polarised): from 11 s to 22 s (both of those: 36 atoms, 32 k-points, light settings) on 16 vCPUs (Intel Xeon), summing to 1.9 min.", "Our DFT code, r²SCAN relaxation (18 atoms, 4×4×4 k-mesh, spin-polarised, 5 steps): 12 s on 16 vCPUs (Intel Xeon).", "Our DFT code, r²SCAN single point with band energies, 3 runs (36 atoms, spin-polarised): from 9 s (36 k-points, bands at 8 k-points) to 36 s (98 k-points, bands at 13 k-points) on 16 vCPUs, summing to 70 s.", "Our DFT code, r²SCAN+SOC single point with band energies (36 atoms, 36 k-points, bands at 8 k-points): 30 s on 16 vCPUs (AMD EPYC).", "Together these used 65 vCPU-minutes."]}}